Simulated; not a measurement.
{"formula": "HfTiInC", "space_group": "P-6m2", "property": "orbital make-up of the electronic states", "method": {"name": "r²SCAN, with Löwdin's projections of the states", "program": "our DFT code", "known_error": "In our tests on 61 crystals, our DFT code and VASP agreed within 0.05 eV on a centre and 1 point on a share nine times in ten, but another choice of orbitals often changes a share by 10 to 60% of itself, and typically moves a centre by 0.1 eV, or by 0.3 for an early metal's d and 0.7 for a metal's p."}, "notes": ["Our DFT code projects the states on free atoms' orbitals, made orthogonal by Löwdin's method, and our own script averages over energy, so counts and shares are approximate.", "A shell's centre is the mean energy of the middle 80% of its filled states, over all its element's atoms, and its marks are the means around their 10% and 90% points. Its count includes its share of the bonds, so a formally empty shell has one too.", "Energies are from the Fermi level, and states are counted down to −17 eV. A shell may have gaps between its marks, so its centre is a mean and needn't be a level. Weight in a distant band can pull a mark far out, and the centre too.", "Densities of states are of both spins, and are converged to about 5%, except beside narrow peaks and in dips. Those at the Fermi level are averaged over about 0.1 eV, so beside a steep edge they take in its tail.", "The rest of the states lies in shells that aren't named, such as most elements' outer s, or in no orbital, as between the atoms. Most metals' empty p shells aren't projected on, so their neighbours' counts and shares take in part of that weight.", "These states are calculated without spin–orbit coupling, which would split Hf 5d and In 5p."], "structure": {"cell": {"a": 3.23, "c": 14.467}, "sites": [["Hf", "2g", 0, 0, 0.3265], ["Ti", "2h", "1/3", "2/3", 0.1656], ["In", "1a", 0, 0, 0], ["In", "1d", "1/3", "2/3", 0.5], ["C", "2i", "2/3", "1/3", 0.2401]], "relaxed_in": "r²SCAN", "starting_structure": "a calculated one from the Open Quantum Materials Database"}, "values": {"filled_shells": {"Hf 5d": {"electrons_per_atom": 3.0, "centre_eV": null, "lower_mark_eV": null, "upper_mark_eV": -0.6}, "Ti 3d": {"electrons_per_atom": 2.8, "centre_eV": -2.15, "lower_mark_eV": -6.0, "upper_mark_eV": -0.5}, "In 5s": {"electrons_per_atom": 1.2, "centre_eV": -5.4, "lower_mark_eV": -8.3, "upper_mark_eV": -2.1}, "In 5p": {"electrons_per_atom": 2.3, "centre_eV": -2.66, "lower_mark_eV": null, "upper_mark_eV": -0.8}, "C 2p": {"electrons_per_atom": 3.3, "centre_eV": -3.53, "lower_mark_eV": -5.0, "upper_mark_eV": -2.4}}, "states_at_the_fermi_level_per_eV_per_atom": 0.26, "mean_states_per_eV_per_atom_in_ranges_from_the_fermi_level": {"−1.5 to 0 eV": 0.6, "−0.3 to 0 eV": 0.29, "0 to 0.3 eV": 0.25, "0 to 1.5 eV": 0.47}, "shares_at_the_fermi_level_percent": {"Ti 3d": 46, "Hf 5d": 35, "In 5p": 10, "In 5s": 3, "C 2p": 2, "the rest": 4}, "states_at_the_fermi_level_per_eV_per_atom_of_its_element": {"Hf 5d": 0.36, "Ti 3d": 0.48, "In 5s": 0.03, "In 5p": 0.1, "C 2p": 0.024}}, "ground_state": {"method": "r²SCAN", "program": "our DFT code", "energy_above_hull_meV_per_atom": 24, "magnetic_order": "none"}, "notes_on_the_results": {"notes": ["Part of Hf 5d lies far down, among the s bands, which pull its lower mark down to −8.2 eV, and can pull its centre too, which comes out at −2.81 eV, so neither is given as a value.", "Part of In 5p lies far down, among the s bands, which pull its lower mark down to −6.9 eV, so that isn't given as a value.", "Within 1.5 eV of the Fermi level the density of states, per eV and atom and averaged over about 0.1 eV, is highest (0.96) at −1.25 eV. It stays above half of that from −1.73 to −0.48 eV, which reaches beyond those 1.5 eV. Within 1.5 eV of the Fermi level it is lowest (0.25) at +0.10 eV."]}, "run_times": {"this_property": ["Our DFT code, r²SCAN single point with density of states (8 atoms, 507 k-points, 2,645-point k-mesh for the density of states): 84 s on 4 vCPUs (Intel Xeon)."]}}